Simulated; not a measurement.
{"formula": "Ba2Cd", "space_group": "I4/mmm", "property": "plasma frequency and Fermi velocity", "method": {"name": "r²SCAN+rVV10", "program": "The DFT code and BoltzTraP2 26.3.1", "known_error": "In our tests on 28 metals, its plasma frequencies missed the measured ones by 13% in the median and were mostly too high, most of all in the magnets Fe and FeSn, at 1.7 and 2.6 times the measured."}, "notes": ["BoltzTraP2 interpolated the bands from 161 irreducible k-points. The sums over the Fermi surface are at 300 K, without spin–orbit coupling. The plasma frequency is Drude's, unscreened. All electrons are taken to have one mean free path λ, which isn't calculated. Correlations that make electrons heavier are left out."], "caution": "The crystal's structure or ground state is in some doubt; see the notes after the results.", "structure": {"cell": {"a": 4.246, "c": 15.285}, "sites": [["Ba", "4e", 0, 0, 0.3702], ["Cd", "2a", 0, 0, 0]], "relaxed_in": "r²SCAN+rVV10", "starting_structure": "a measured one from the Crystallography Open Database"}, "values": {"plasma_frequency_eV": 3.49, "rms_fermi_velocity_1e5_m_per_s": 4.47, "resistivity_times_mean_free_path_1e-16_ohm_m2": 19.0, "lowest_plasma_frequency_eV": 3.15, "highest_plasma_frequency_eV": 3.65, "resistivity_times_mean_free_path_along_best_axis_1e-16_ohm_m2": 17.3, "resistivity_times_mean_free_path_along_worst_axis_1e-16_ohm_m2": 23.7}, "ground_state": {"method": "r²SCAN+rVV10", "program": "dft", "energy_above_hull_meV_per_atom": 0, "magnetic_order": "none"}, "notes_on_the_results": {"notes": ["The plasma frequency is 3.65 eV in the ab plane and 3.15 along c, with a root mean square of 3.49.", "The resistivity times λ is 17.3 × 10⁻¹⁶ Ω m² in the ab plane and 23.7 along c, with a harmonic mean of 19.0.", "The remaining notes are on the crystal's structure and ground state.", "Learned potentials relaxed some other structures of this formula and put them higher, and DFT didn't calculate them, so one may still be lower."]}, "run_times": {"this_property": ["r²SCAN+rVV10 single point with band energies, 3 runs (3 atoms, 400 k-points): from 13 s (bands at 60 k-points) to 24 s (bands at 320 k-points) on 4 vCPUs (AMD EPYC), summing to 54 s.", "BoltzTraP2, band interpolation and Boltzmann transport, 2 runs (3 atoms, 4 bands): 3 s (60 irreducible k-points) and 3 s (161 irreducible k-points) on 4 vCPUs (Intel Xeon).", "Together these used 4.0 vCPU-minutes."]}}